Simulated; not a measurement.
{"formula": "Ba2ZnSbSe5", "space_group": "Cmc2_1", "property": "electric field gradients and quadrupole couplings", "method": {"name": "r²SCAN+rVV10", "program": "dft", "known_error": "In our tests on 74 crystals, 83 quadrupole couplings of various elements lay typically 10% from the measured ones, and within 25% four times in five, though small ones can be far off."}, "notes": ["The gradients are for atoms at rest. Vzz is the tensor's principal value of largest size. A coupling is the size of eQVzz/h, for the isotope's tabulated quadrupole moment Q (Stone, IAEA, INDC(NDS)-0833, 2021). A site's number counts its element's sites in the structure's order.", "Spin–orbit coupling is left out, which can move the gradients at and beside Sb. In our tests it moved some heavy elements' by next to nothing, and Bi's in Bi₂Se₃ by over half."], "caution": "Some of these results are doubtful; see the notes after them.", "values": {"sites": {"Ba1": {"Vzz_1e21_V_per_m2": 10.8, "asymmetry": 0.92, "isotope": "137Ba", "quadrupole_coupling_size_MHz": 61.9, "highest_NQR_line_MHz": 35.0}, "Ba2": {"Vzz_1e21_V_per_m2": 5.98, "asymmetry": 0.12, "isotope": "137Ba", "quadrupole_coupling_size_MHz": 34.1, "highest_NQR_line_MHz": 17.1}, "Zn": {"Vzz_1e21_V_per_m2": 6.29, "asymmetry": 0.37, "isotope": "67Zn", "quadrupole_coupling_size_MHz": 18.5, "highest_NQR_line_MHz": 5.42}, "Sb": {"Vzz_1e21_V_per_m2": -8.03, "asymmetry": 0.41, "Vzz_axis": "towards a neighbouring Se", "isotope": "121Sb", "quadrupole_coupling_size_MHz": 105, "highest_NQR_line_MHz": 30.7}, "Se1": {"Vzz_1e21_V_per_m2": -15.8, "asymmetry": 0.52}, "Se2": {"Vzz_1e21_V_per_m2": -28.7, "asymmetry": 0.78}, "Se3": {"Vzz_1e21_V_per_m2": 20.7, "asymmetry": 0.69}, "Se4": {"Vzz_1e21_V_per_m2": 33.6, "asymmetry": 0.12}, "Se5": {"Vzz_1e21_V_per_m2": 14.7, "asymmetry": 0.33}}}, "structure": {"cell": {"a": 4.264, "b": 18.954, "c": 12.689}, "sites": [["Ba", "4a", 0, 0.107, 0], ["Ba", "4a", 0, 0.1237, 0.3844], ["Zn", "4a", 0, 0.435, 0.2482], ["Sb", "4a", 0, 0.2158, 0.6703], ["Se", "4a", 0, 0.0645, 0.648], ["Se", "4a", 0, 0.2786, 0.0265], ["Se", "4a", 0, 0.3014, 0.3172], ["Se", "4a", 0, 0.3554, 0.6898], ["Se", "4a", 0, 0.5003, 0.4086]], "relaxed_in": "r²SCAN+rVV10", "starting_structure": "a calculated one from the Alexandria database"}, "ground_state": {"method": "r²SCAN+rVV10", "program": "dft", "energy_above_hull_meV_per_atom": 68, "magnetic_order": "none"}, "notes_on_the_results": {"notes": ["By Löwdin's projections, Sb's p orbital along the axis of Vzz holds 0.84 electrons, and the two across it 0.81 each on average. These counts move charge from anions to cations, so they compare only between sites with like neighbours, and to about 0.03 electron. In our tests an imbalance of under 0.2 electron followed the gradient poorly.", "At Ba1, Ba2, Zn, Se1, Se2, Se3, Se4 and Se5, a coarser mesh of k-points may change the gradient by up to a quarter, or by 0.04 × 10²¹ V/m² where it is small.", "Where the asymmetry is near 1, Vzz's sign and axis say little."]}, "run_times": {"this_property": ["r²SCAN+rVV10 single point with electric field gradients, 2 runs (18 atoms): 51 s (180 k-points) and 77 s (432 k-points) on 16 vCPUs (Intel Xeon).", "r²SCAN+rVV10 single point (18 atoms, 180 k-points): 57 s on 16 vCPUs (Intel Xeon).", "Together these used 49 vCPU-minutes."]}}